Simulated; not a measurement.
{"property": "migration barrier of a dopant or an impurity", "host": "TaC", "host_structure": "rock-salt", "guest": "B", "defect": "B on a site of C, paired with a vacancy of C", "definition": "The highest point of the lowest path that was found on which the guest can travel without end in at least one direction, counted from the defect's lowest form (a form is a relaxed local minimum). As for diffusion in equilibrium, the path needn't pass through that form, though a guest that starts there has to get out of it first. Only paths on which the vacancy stays within 4.5 Å of the guest's site count, so the path has any way that the vacancy needs round the guest as well as their exchange. At most one host atom may be on a site of another element, and it has to stay near the guest. It leaves out the energy to form the vacancy.", "method": "Plane-wave PAW DFT in our DFT code, on the host's r²SCAN lattice, with the supercell fixed and all atoms free. Forms were relaxed from many starts and joined by climbing-image elastic bands, in r²SCAN at 420 eV, in 128 sites with 2×2×2 k-points. In all it took 45 relaxations and 46 bands in r²SCAN. r²SCAN's barrier is from single points on the deciding structures, at 520 eV with 4×4×4 k-points. It has no spin polarisation. There is no zero-point, thermal, spin–orbit or added dispersion term.", "known_errors": "r²SCAN missed 10 measured activation energies of solutes in Cu and Al by 0.23 eV on average (at worst 0.56 too low). No other host was checked. The search can miss a lower form or path. A second one, with other random starts and twice the effort, moved 3 of 97 barriers by over 0.1 eV. VASP, on the same structures, came within 0.02 eV of 18 r²SCAN barriers of closed-shell defects in hosts with a gap, on average, and 0.11 at worst.", "migration_barrier_eV": {"r2SCAN": 4.26}, "r2SCAN_barrier_is_for_travel": "in all three dimensions", "highest_hop_in_which_the_guest_moves": {"top_over_the_lowest_form_eV": {"r2SCAN": 4.26}, "top_over_its_own_lower_end_in_r2SCAN_as_relaxed_eV": 4.04}, "directions": {"about": "These are r²SCAN's as relaxed, and those by extent count from form A. Directions and planes are in the conventional cell, and stand for their equivalents, which together may span more dimensions than one path does. All but the lowest had a lighter search, and so are upper bounds.", "r2SCAN_barriers_by_extent_of_travel_eV": {"in all three dimensions": 4.11}}, "path": {"about": "Structures and energies here are r²SCAN's as relaxed, before the final single points, and energies count from form A. A letter stands for all of a form's copies by symmetry, and a hop may be taken either way. Up to five of the lowest forms are listed, with those on the path. Other atoms than those named may lie well off their sites.", "forms": {"A": {"r2SCAN_energy_eV": 0.0, "is": "B on a site of C, with a site of C empty 4.5 Å from its own. Nearest to the guest are 6 Ta at 2.17 to 2.24 Å."}, "B": {"r2SCAN_energy_eV": 0.07, "is": "B on a site of C, with a site of C empty 3.2 Å from its own. Nearest to the guest are 6 Ta at 2.22 to 2.24 Å."}, "C": {"r2SCAN_energy_eV": 2.48, "is": "B on a site of C, with a site of C empty 3.2 Å from its own. Nearest to the guest are 1 C at 1.56 Å."}, "D": {"r2SCAN_energy_eV": 2.93, "is": "B between the sites, which leaves two sites empty, 3.2 Å apart. Nearest to the guest are 2 C at 1.63 Å."}, "E": {"r2SCAN_energy_eV": 3.76, "is": "B between the sites, which leaves two sites empty, 3.2 Å apart. Nearest to the guest are 3 C at 1.66 to 1.69 Å and 1 Ta at 2.09 Å."}, "F": {"r2SCAN_energy_eV": 3.85, "is": "B on a site of C, with a site of C empty 4.5 Å from its own. Nearest to the guest are 6 Ta at 2.18 to 2.26 Å."}}, "hops": [{"hop": 1, "between": ["F", "A"], "largest_moves": "C by 1.8 Å", "r2SCAN_energies_along_it_eV": [3.85, 3.97, 3.55, 2.25, 0.53, 0.01]}, {"hop": 2, "between": ["B", "F"], "largest_moves": "C by 1.8 Å", "r2SCAN_energies_along_it_eV": [0.07, 0.67, 2.17, 3.53, 4.01, 3.85]}, {"hop": 3, "between": ["B", "D"], "largest_moves": "B by 2.0 Å", "r2SCAN_energies_along_it_eV": [0.07, 0.81, 3.08, 4.11, 3.77, 3.36, 2.93], "is_the_highest": true}], "a_sequence_of_hops_that_repeats": [1, 2, 3, 3, 2, 1], "at_the_highest_saddle": "Nearest to the guest are 1 C at 1.79 Å and 3 Ta at 2.04 to 2.19 Å."}, "r2SCAN_as_relaxed_by_sites_in_the_supercell_eV": {"128": 4.11}, "structures": {"about": "The cells are the host's r²SCAN ones. The atoms are those within 4.5 Å of the guest, in Å from it, as r²SCAN relaxed them. The saddle needn't lie beside the lowest form.", "space_group": "Fm-3m (225)", "conventional_cell_ang": [[4.462, 0.0, 0.0], [0.0, 4.462, 0.0], [0.0, 0.0, 4.462]], "supercell_ang": [[0.0, 8.924, 8.924], [8.924, 0.0, 8.924], [8.924, 8.924, 0.0]], "lowest_form": ["B 0.00 0.00 0.00", "Ta 0.00 0.00 2.17", "Ta 0.00 0.00 -2.24", "Ta -2.24 0.00 -0.01", "Ta 0.00 2.24 0.00", "Ta 0.00 -2.24 -0.01", "Ta 2.24 0.00 0.00", "C -2.23 0.00 2.22", "C 0.00 2.23 2.22", "C 0.00 -2.23 2.22", "C 2.23 0.00 2.22", "C 2.24 2.24 -0.01", "C -2.24 -2.24 -0.01", "C -2.24 2.24 -0.01", "C 2.24 -2.24 -0.01", "C -2.24 0.00 -2.24", "C 2.24 0.00 -2.24", "C 0.00 -2.24 -2.24", "C 0.00 2.24 -2.24", "Ta 2.21 2.21 2.24", "Ta -2.21 2.21 2.24", "Ta 2.21 -2.21 2.24", "Ta -2.21 -2.21 2.24", "Ta 2.22 2.22 -2.26", "Ta -2.22 -2.22 -2.26", "Ta -2.22 2.22 -2.26", "Ta 2.22 -2.22 -2.26", "C -4.47 0.00 -0.01", "C 0.00 4.47 -0.01", "C 4.47 0.00 -0.01", "C 0.00 -4.47 -0.01", "C 0.00 0.00 -4.49"], "highest_saddle": ["B 0.00 0.00 0.00", "C -0.45 1.20 1.25", "Ta -0.61 1.68 -0.98", "Ta -0.54 -1.04 1.71", "Ta 1.83 -0.91 -0.77", "C 1.80 -0.89 1.52", "Ta 1.76 1.36 1.48", "Ta -2.69 -0.82 -0.75", "C -2.71 1.43 -0.80", "Ta -0.45 -0.82 -3.03", "C -2.70 -0.85 1.48", "Ta -0.47 -3.13 -0.77", "Ta -2.68 1.41 1.46", "C -0.47 1.42 -3.07", "C -0.47 -3.14 1.47", "C 1.76 -0.81 -2.98", "C 1.77 -3.06 -0.76", "Ta 1.77 -3.06 1.47", "Ta 1.77 1.41 -3.09", "C -0.48 3.75 -0.78", "Ta -0.44 3.59 1.43", "C -0.47 -0.83 3.80", "Ta -0.47 1.38 3.66", "C -2.69 -0.82 -2.99", "C -2.69 -3.05 -0.76", "C 4.01 -0.83 -0.77", "Ta 1.78 -0.84 3.69", "Ta 1.78 3.72 -0.78", "C 1.76 3.61 1.44", "C 1.76 1.39 3.66", "Ta -2.71 1.40 -3.04", "C -0.46 -3.06 -3.00", "Ta 4.00 -0.82 1.44", "Ta -2.71 -3.09 1.46", "Ta 4.06 1.40 -0.78", "C 3.99 1.39 1.45"]}, "warnings_in_any_run_including_those_set_aside": {"cutoff_below_recommended": "The cutoff of 420 eV is below the recommended 500 eV.", "neb_end_point": "The last end point is at least 2.785 eV higher than another geometry on the same side of the energy maximum, so the barrier from this end point is underestimated."}, "run_times": ["a stretch of the search, which is many r²SCAN relaxations and elastic bands, in our DFT code, 6 runs (127 atoms): 204 to 6,910 s each on 16 vCPUs (AMD EPYC).", "r²SCAN single point, at the higher cutoff and on the finer mesh, in our DFT code, 5 runs (127 atoms): 322 to 509 s each on 16 vCPUs (AMD EPYC, Intel Xeon)."]}